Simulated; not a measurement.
{"formula": "Y3BiTe2", "space_group": "Immm", "property": "relaxed structure and formation energy", "method": {"name": "r²SCAN+rVV10", "program": "our DFT code", "known_error": "On compounds with a large volume per atom in our tests, it missed measured formation enthalpies by 0.06 eV per atom and volumes by 1.7% on average. Its competing phases and elements may have used one too. Put on one zero, their energies agreed within 0.13 meV per atom in nine of ten, but about one magnetic run in fifty ended in another state."}, "notes": ["A learned potential took the relaxation's first steps, and DFT finished it. No distortion of lower symmetry was looked for, except any that an order of spins or orbitals brings, so the crystal may be unstable against one.", "The values with spin–orbit coupling rest on a further run, with no atom moved. All the others leave it out. In our tests on six compounds, our DFT code and VASP differed by 0.01 eV per atom on average in the coupling's effect on the formation energy.", "The hull is built from a list of measured and predicted phases of these elements, in the same method. Most of those were relaxed by a learned potential and then loosely by DFT, which in a few left the potential's cell as it was.", "In our tests the cohesive energies of 22 transition metals missed by 0.4 eV per atom on average, and a compound carries its elements' errors in proportion.", "Without spin–orbit coupling, which lowers free atoms of Tl, Pb, Bi and Po, the cohesive energy is too high.", "The states at the Fermi level are averaged over about 0.1 eV.", "A label such as Y1 counts that element's sites, in the structure's order.", "The formation energy is relative to hcp Y (ferromagnetic in r²SCAN+rVV10, unlike the real metal; the moments lower that metal by about 40 meV per Y atom), rhombohedral Bi and trigonal Te.", "Our list of phases has no other structure of this formula, so none was compared."], "structure": {"cell": {"a": 4.393, "b": 6.191, "c": 13.088}, "sites": [["Y", "2a", 0, 0, 0], ["Y", "4i", 0, 0, 0.3333], ["Bi", "2d", 0.5, 0, 0.5], ["Te", "4j", 0.5, 0, 0.1665]], "relaxed_in": "r²SCAN+rVV10", "before_relaxation": {"source": "a calculated one from the Alexandria database", "space_group": "Immm", "cell": {"a": 4.403, "b": 6.228, "c": 13.225}, "sites": [["Y", "2a", 0, 0, 0], ["Y", "4i", 0, 0, 0.333], ["Bi", "2d", 0.5, 0, 0.5], ["Te", "4j", 0.5, 0, 0.1665]]}}, "values": {"formation_energy_eV_per_atom": -1.428, "energy_above_hull_meV_per_atom": 14, "cohesive_energy_eV_per_atom": 4.86, "band_gap_eV": 0.0, "states_at_fermi_level_per_eV_per_atom": 0.47, "unenhanced_sommerfeld_coefficient_mJ_per_K2_per_mol_of_atoms": 1.12, "density_g_per_cm3": 6.82, "volume_Å3_per_atom": 29.66, "magnetic_order": "none", "formation_energy_with_spin_orbit_eV_per_atom": -1.413, "band_gap_with_spin_orbit_eV": 0.0, "states_at_fermi_level_with_spin_orbit_per_eV_per_atom": 0.48, "dimensions_of_bonding": 3, "is_polar": false, "nearest_neighbours_Å": {"Y–Te": 3.09, "Y–Bi": 3.1}, "neighbours": {"Y1": "4 Te at 3.09 Å and 2 Bi at 3.10 Å", "Y2": "4 Te at 3.10 Å and 2 Bi at 3.10 Å [YTe₄, with angles of 90 and 180°]", "Bi": "6 Y at 3.10 Å [octahedron]", "Te": "6 Y (2 at 3.09 and 4 at 3.10 Å) [TeY₆ octahedron]"}, "lowest_mixture_of_other_formulas": [{"formula": "YTe", "space_group": "P6_3/mmc", "share_of_atoms": 0.556, "formation_energy_eV_per_atom": -1.578, "structure_is_by_analogy": true}, {"formula": "Y4Bi3Te", "space_group": "I4/mmm", "share_of_atoms": 0.444, "formation_energy_eV_per_atom": -1.272, "structure_is_from": "Alexandria"}], "energy_above_that_mixture_meV_per_atom": 14}, "notes_on_the_results": {"notes": ["Through its 4 Te, Y1 shares edges with 4 Y, and corners with 12 Y (Y–Te–Y 90 to 180°). Through its 4 Te, Y2 shares edges with 5 Y, and corners with 10 Y (Y–Te–Y 90 to 180°). That count leaves out Bi.", "The YTe in the mixture lies 35 meV per atom below a measured form, which is in space group Fm-3m (COD 9008769).", "The relaxed crystal is itself among the listed phases, one from Alexandria.", "No lower state came from starting with parallel spins."]}, "run_times": {"relaxation_and_ground_state": ["The learned potential PET-MAD, first guess at the structure, which DFT may not use (6 atoms): 11 s on 4 vCPUs (Intel Xeon).", "Our DFT code, r²SCAN+rVV10 single point, 5 runs (6 atoms): from 5 s (200 k-points, light settings) to 18 s (480 k-points) on 4 vCPUs (Intel Xeon), summing to 47 s.", "Our DFT code, r²SCAN+rVV10 relaxation (6 atoms, 192 k-points, 5 steps): 8 s on 4 vCPUs (AMD EPYC 9R45).", "Our DFT code, r²SCAN+rVV10 single point with band energies (6 atoms, 243 k-points, bands at 220 k-points): 16 s on 4 vCPUs (Intel Xeon 6975P-C).", "Our DFT code, r²SCAN+rVV10 single point with density of states (6 atoms, 135 k-points, 1,080-point k-mesh for the density of states): 16 s on 4 vCPUs (Intel Xeon 6975P-C).", "Our DFT code, r²SCAN+rVV10+SOC single point with density of states (6 atoms, 135 k-points, 1,080-point k-mesh for the density of states): 37 s on 4 vCPUs (Intel Xeon 6975P-C).", "Together these used 9.0 vCPU-minutes."]}}